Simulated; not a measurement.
{"formula": "Cd4ZnSe5", "space_group": "R3m", "property": "Seebeck coefficient against doping and temperature", "of": {"carriers": "electrons"}, "method": {"name": "Boltzmann equation at a constant relaxation time, on r²SCAN's bands with spin–orbit coupling and without rVV10", "program": "The DFT code and BoltzTraP2 26.3.1", "known_error": "In our tests on 18 doped crystals with gaps under 1 eV in r²SCAN, it missed 76 measured coefficients by 24 μV/K in the median, and nine in ten by under 100. Our checks add no k-points between the lines that a note describes, so a value can occasionally be off by several times what they show, above all where many bands cross near an edge, as in a supercell."}, "notes": ["Each mass is that of one parabolic band with as many electrons and the same conductivity or Seebeck coefficient.", "The values without an axis are for grains of all orientations side by side.", "While one sign of carrier conducts, the coefficient depends on how the relaxation time changes with energy, and not on its length. The second set of values has scattering in proportion to the density of states, which in doped crystals missed measurements by more, nearly always falling short, and sometimes had the wrong sign.", "The highest power factor is sought among the dopings of 10¹⁷ to 10²¹ per cm³ that give the coefficient the carriers' own sign, and leave the Fermi level within 0.5 eV of the gap.", "Doping only moves the Fermi level in the static crystal's bands, which is crude at 10²¹ per cm³. Phonon drag and polarons are left out, and whether the crystal can be so doped or so heated isn't calculated."], "caution": "Some of these results are doubtful; see the notes after them.", "structure": {"cell": {"a": 4.24, "c": 52.336}, "sites": [["Cd", "3a", 0, 0, 0], ["Cd", "3a", 0, 0, 0.1965], ["Cd", "3a", 0, 0, 0.4018], ["Cd", "3a", 0, 0, 0.5983], ["Zn", "3a", 0, 0, 0.7986], ["Se", "3a", 0, 0, 0.0503], ["Se", "3a", 0, 0, 0.2468], ["Se", "3a", 0, 0, 0.4523], ["Se", "3a", 0, 0, 0.6485], ["Se", "3a", 0, 0, 0.8452]], "relaxed_in": "r²SCAN+rVV10", "starting_structure": "a calculated one from the Alexandria database"}, "values": {"net_doping_per_cm3": [1e+18, 1e+19, 1e+20, 1e+21], "seebeck_coefficient_microvolt_per_K": {"300 K": [-209, -70, null, null], "600 K": [-299, -129, null, null], "900 K": [-356, -176, -58, null]}, "seebeck_coefficient_with_scattering_by_density_of_states_microvolt_per_K": {"300 K": [-161, -36, null, null], "600 K": [-242, -77, null, null], "900 K": [-293, -114, -11, null]}, "seebeck_coefficient_by_axis_microvolt_per_K": {"a": {"300 K": [-209, -70, null, null], "600 K": [-299, -129, null, null], "900 K": [-357, -176, -62, null]}, "c": {"300 K": [-209, -70, null, null], "600 K": [-299, -129, null, null], "900 K": [-356, -174, -49, null]}}, "conductivity_over_relaxation_time_1e18_per_ohm_m_s": {"300 K": [0.25, 2.2, null, null], "600 K": [0.23, 2.1, null, null], "900 K": [0.21, 1.9, 13, null]}, "conductivity_over_relaxation_time_by_axis_1e18_per_ohm_m_s": {"a": {"300 K": [0.25, 2.2, null, null], "600 K": [0.23, 2.1, null, null], "900 K": [0.21, 1.9, 13, null]}, "c": {"300 K": [0.24, 2.1, null, null], "600 K": [0.22, 2.0, null, null], "900 K": [0.2, 1.9, 12, null]}}, "undoped_seebeck_coefficient_microvolt_per_K": {"600 K": -671, "900 K": -454}, "undoped_seebeck_coefficient_with_scattering_by_density_of_states_microvolt_per_K": {"600 K": -831, "900 K": -549}, "undoped_seebeck_coefficient_by_axis_microvolt_per_K": {"a": {"600 K": -616, "900 K": -420}, "c": {"600 K": -796, "900 K": -531}}, "undoped_conductivity_over_relaxation_time_1e18_per_ohm_m_s": {"600 K": 0.00023, "900 K": 0.011}, "undoped_conductivity_over_relaxation_time_by_axis_1e18_per_ohm_m_s": {"a": {"600 K": 0.00024, "900 K": 0.011}, "c": {"600 K": 0.00021, "900 K": 0.01}}, "undoped_carriers_of_each_sign_per_cm3": {"600 K": 900000000000000.0, "900 K": 4.6e+16}, "fermi_level_above_the_conduction_band_bottom_eV": {"300 K": [0.01, 0.15, null, null], "600 K": [-0.04, 0.13, null, null], "900 K": [-0.12, 0.09, 0.5, null]}, "conductivity_mass_in_electron_masses": {"300 K": [0.11, 0.13, null, null], "600 K": [0.12, 0.14, null, null], "900 K": [0.14, 0.15, 0.22, null]}, "seebeck_mass_in_electron_masses": {"300 K": [0.1, 0.11, null, null], "600 K": [0.11, 0.12, null, null], "900 K": [0.11, 0.12, 0.14, null]}, "highest_power_factor_over_relaxation_time_1e10_W_per_m_K2_s": {"300 K": 1.2, "600 K": 3.4, "900 K": 6.1}, "doping_at_that_power_factor_per_cm3": {"300 K": 3e+18, "600 K": 9e+18, "900 K": 2e+19}, "seebeck_coefficient_at_that_power_factor_microvolt_per_K": {"300 K": -136, "600 K": -134, "900 K": -136}, "gap_of_these_bands_eV": 0.99}, "ground_state": {"method": "r²SCAN+rVV10", "program": "dft", "energy_above_hull_meV_per_atom": 18, "magnetic_order": "none"}, "notes_on_the_results": {"notes": ["The bands have a gap of 0.99 eV, against a gap of 1.10 eV without spin–orbit coupling.", "The sums count the calculated bands' states within 1.2 eV of the band edges, with BoltzTraP2's limit on the Fermi function's argument (fd._FD_XMAX) set to 60. For the second set, our script finds the mean squared velocity at each energy in bins of 0.005 meV, on up to eight randomly shifted k-meshes.", "BoltzTraP2 interpolated the bands from 457 k-points that symmetry leaves distinct, and misses further points near the edges by about 1 meV. The crystal's lattice planes lie up to 17.4 Å apart, so each k-point near a band edge was put on a line of 16 across the zone, at right angles to those planes. As a check, the sums were repeated with lines of half as many, and with a Fourier series that is smoother from one line to the next, each time with other random shifts. That changes the given tables of Seebeck coefficients and conductivities by 1% or less, with a coefficient's size taken as at least 86 μV/K and at most 500.", "The undoped values hang on the gap, and the coefficient above all on the assumption that electrons and holes have the same relaxation time. At 600 and 900 K they hold only for a perfect crystal, since a real one's defects can outnumber so few carriers. At 300 K so few carriers cross the gap that they aren't given.", "A null Seebeck coefficient at one doping is where the Fermi level would lie over 0.5 eV beyond the gap, which wasn't calculated.", "The remaining notes are on the crystal's structure and ground state.", "At its size, the gap in r²SCAN+rVV10 is typically 20 to 40% too narrow, by our tests, and can be under half the real one."]}, "run_times": {"this_property": ["r²SCAN single point, 2 runs (10 atoms): 15 s (49 k-points) and 31 s (169 k-points) on 4 vCPUs (AMD EPYC).", "r²SCAN single point with band energies, 2 runs (10 atoms, 49 k-points): 15 s (bands at 3 k-points) and 25 s (bands at 28 k-points) on 4 vCPUs (AMD EPYC).", "r²SCAN+SOC single point with band energies, 6 runs (10 atoms, 49 k-points): from 18 s (bands at 20 k-points) to 2.0 min (bands at 194 k-points) on 16 vCPUs, summing to 5.2 min.", "BoltzTraP2, band interpolation and Boltzmann transport, 3 runs (10 atoms, 26 bands): from 31 s (457 irreducible k-points) to 46 s (237 irreducible k-points) on 4 vCPUs (AMD EPYC), summing to 2.0 min.", "Together these used 97 vCPU-minutes."]}}